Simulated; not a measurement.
{"series": "The In–Pd system (further candidates)", "what_changes": "the structure, and the share of Pd where the formulas differ", "about": "These values are gathered from the members' own records, and the series may have further members that aren't given here. A pair of members is compared in the methods that have both. The methods disagree on it if two put it in opposite orders, each by more than any stated margin, and it's otherwise too close to tell if one is within that margin. Signs are counted likewise. A percentage is null where the mean size is within the margin. Agreement between methods doesn't show that they're right.", "quantities": [{"quantity": "the mean ρλ at 295 K, in 1e-16 Ω m²", "methods_and_checks": ["Plane-wave PAW DFT in our DFT code, on perfect crystals, each at its functional's own 0 K lattice."], "members": [{"member": "Pd2In3 (space group P-3m1)", "r²SCAN": 14.8, "PBEsol": 14.6, "RPBE": 15.5, "r²SCAN with spin–orbit coupling": 14.9, "LAK": 15.0, "TASK": 14.8, "HSE06": 14.5}, {"member": "PdIn (space group Pm-3m)", "r²SCAN": 9.05, "PBEsol": 8.85, "RPBE": 9.15, "r²SCAN with spin–orbit coupling": 9.06, "LAK": 9.12, "TASK": 9.02, "HSE06": 9.11, "r²SCAN in VASP": 9.06}, {"member": "Pd2In (space group Pnma)", "r²SCAN": 12.8, "PBEsol": 12.8, "RPBE": 13.7, "r²SCAN with spin–orbit coupling": 13.0, "LAK": 12.6, "TASK": 12.7, "HSE06": 13.0}, {"member": "Pd3In (space group Pm-3m)", "note": "In HSE06 the program warned of a possible lower state, with a gap or unpaired spins, though true metals can get that warning too. A search of the primitive cell found none.", "r²SCAN": 9.95, "PBEsol": 9.52, "RPBE": 10.4, "r²SCAN with spin–orbit coupling": 10.2, "LAK": 10.4, "TASK": 10.3, "HSE06": 11.3}], "agreement": {"margin": 0.05, "all methods": {"on_each_member's_sign": {"agree": 4, "disagree": 0}, "on_each_pair's_order": {"agree": 6, "disagree": 0}}, "PBEsol against r²SCAN": {"on_each_member's_sign": {"agree": 4, "disagree": 0}, "on_each_pair's_order": {"agree": 6, "disagree": 0}, "mean_difference": -0.208, "mean_absolute_difference_as_percent_of_the_mean_size": 1.8, "mean_absolute_difference_in_changes_between_members_as_percent_of_their_mean_size": 6.4}, "RPBE against r²SCAN": {"on_each_member's_sign": {"agree": 4, "disagree": 0}, "on_each_pair's_order": {"agree": 6, "disagree": 0}, "mean_difference": 0.537, "mean_absolute_difference_as_percent_of_the_mean_size": 4.6, "mean_absolute_difference_in_changes_between_members_as_percent_of_their_mean_size": 13.2}, "r²SCAN with spin–orbit coupling against r²SCAN": {"on_each_member's_sign": {"agree": 4, "disagree": 0}, "on_each_pair's_order": {"agree": 6, "disagree": 0}, "mean_difference": 0.14, "mean_absolute_difference_as_percent_of_the_mean_size": 1.2, "mean_absolute_difference_in_changes_between_members_as_percent_of_their_mean_size": 4.1}, "LAK against r²SCAN": {"on_each_member's_sign": {"agree": 4, "disagree": 0}, "on_each_pair's_order": {"agree": 6, "disagree": 0}, "mean_difference": 0.13, "mean_absolute_difference_as_percent_of_the_mean_size": 2.0, "mean_absolute_difference_in_changes_between_members_as_percent_of_their_mean_size": 10.3}, "TASK against r²SCAN": {"on_each_member's_sign": {"agree": 4, "disagree": 0}, "on_each_pair's_order": {"agree": 6, "disagree": 0}, "mean_difference": 0.055, "mean_absolute_difference_as_percent_of_the_mean_size": 1.0, "mean_absolute_difference_in_changes_between_members_as_percent_of_their_mean_size": 6.9}, "HSE06 against r²SCAN": {"on_each_member's_sign": {"agree": 4, "disagree": 0}, "on_each_pair's_order": {"agree": 6, "disagree": 0}, "mean_difference": 0.327, "mean_absolute_difference_as_percent_of_the_mean_size": 4.1, "mean_absolute_difference_in_changes_between_members_as_percent_of_their_mean_size": 25.3}}}, {"quantity": "the bulk's mean phonon-limited resistivity at 295 K, in µΩ cm", "methods_and_checks": ["Plane-wave PAW DFT in our DFT code, on perfect crystals, each at its functional's own 0 K lattice. The linearised Boltzmann equation was solved with harmonic phonons and their couplings from density-functional perturbation theory. It leaves out thermal expansion, anharmonicity, defects, and scattering by other electrons or by spins. A mean resistivity is that of the mean conductivity. A mean free path is the Fermi surface's ρλ over the resistivity, unless it's weighted by the current. This method missed its lab check. At room temperature the main method differed from the measured phonon-limited resistivities of 10 compounds by a factor of 1.6 on average (7 too low). Studies of one compound can differ by 70%. It differed from 16 less certain values, most of which include defects' resistance, by a factor of 1.9 on average (15 too low)."], "members": [{"member": "Pd2In3 (space group P-3m1)", "r²SCAN": 8.68, "PBEsol": 8.95, "RPBE": 12.9, "r²SCAN with spin–orbit coupling": 8.84}, {"member": "PdIn (space group Pm-3m)", "r²SCAN": 10.2, "PBEsol": 12.1, "RPBE": 19.0, "r²SCAN with spin–orbit coupling": 10.5}, {"member": "Pd2In (space group Pnma)", "r²SCAN": 10.7, "PBEsol": 10.9, "RPBE": 12.5, "r²SCAN with spin–orbit coupling": 11.1}, {"member": "Pd3In (space group Pm-3m)", "r²SCAN": 9.91, "PBEsol": 10.4, "RPBE": 12.2, "r²SCAN with spin–orbit coupling": 10.7}], "agreement": {"margin": 0.05, "all methods": {"on_each_member's_sign": {"agree": 4, "disagree": 0}, "on_each_pair's_order": {"agree": 2, "disagree": 4}}, "PBEsol against r²SCAN": {"on_each_member's_sign": {"agree": 4, "disagree": 0}, "on_each_pair's_order": {"agree": 5, "disagree": 1}, "mean_difference": 0.715, "mean_absolute_difference_as_percent_of_the_mean_size": 7.2, "mean_absolute_difference_in_changes_between_members_as_percent_of_their_mean_size": 83.8}, "RPBE against r²SCAN": {"on_each_member's_sign": {"agree": 4, "disagree": 0}, "on_each_pair's_order": {"agree": 3, "disagree": 3}, "mean_difference": 4.28, "mean_absolute_difference_as_percent_of_the_mean_size": 43.3, "mean_absolute_difference_in_changes_between_members_as_percent_of_their_mean_size": 361.1}, "r²SCAN with spin–orbit coupling against r²SCAN": {"on_each_member's_sign": {"agree": 4, "disagree": 0}, "on_each_pair's_order": {"agree": 5, "disagree": 1}, "mean_difference": 0.413, "mean_absolute_difference_as_percent_of_the_mean_size": 4.2, "mean_absolute_difference_in_changes_between_members_as_percent_of_their_mean_size": 31.3}}}, {"quantity": "the mean resistivity of a 10 nm square line with diffuse walls at 295 K, in µΩ cm", "methods_and_checks": ["Plane-wave PAW DFT in our DFT code, on perfect crystals, each at its functional's own 0 K lattice. Each film or square line is a flawless single crystal at 295 K, with the bulk's bands, and with walls that are assumed to scatter every electron diffusely. Grain boundaries, liners, surface states and confinement are left out, so the narrowest widths only show that model's limit. It's solved in the relaxation-time approximation, in which each state takes the transport time of the nearest patch of the Fermi surface in the bulk's full Boltzmann solution for scattering by phonons. A mean is over 192 evenly spread orientations, as for long grains in series. This model passed its lab check on elemental metals' films. With diffuse faces the main method differed from 16 measured rises in resistivity of thin single-crystal films, of 6 elemental metals and nearly all from one laboratory, by 39% on average (12 too low), where our limit for passing is 50%, and gave about half of the one magnet's. It differed from 12 less certain values by a factor of 1.5 on average. An earlier study of this model missed a stricter limit on more films. Lines are unchecked. No compound has a firm check."], "members": [{"member": "Pd2In3 (space group P-3m1)", "r²SCAN": 24.3, "PBEsol": 24.4, "RPBE": 29.4, "r²SCAN with spin–orbit coupling": 24.6}, {"member": "PdIn (space group Pm-3m)", "r²SCAN": 19.1, "PBEsol": 20.6, "RPBE": 27.5, "r²SCAN with spin–orbit coupling": 19.3}, {"member": "Pd2In (space group Pnma)", "r²SCAN": 29.2, "PBEsol": 30.7, "RPBE": 33.5, "r²SCAN with spin–orbit coupling": 30.3}, {"member": "Pd3In (space group Pm-3m)", "r²SCAN": 20.9, "PBEsol": 20.8, "RPBE": 23.6, "r²SCAN with spin–orbit coupling": 21.8}], "agreement": {"margin": 0.2, "all methods": {"on_each_member's_sign": {"agree": 4, "disagree": 0}, "on_each_pair's_order": {"agree": 5, "disagree": 1}}, "PBEsol against r²SCAN": {"on_each_member's_sign": {"agree": 4, "disagree": 0}, "on_each_pair's_order": {"agree": 5, "disagree": 0, "too_close_to_tell": 1}, "mean_difference": 0.75, "mean_absolute_difference_as_percent_of_the_mean_size": 3.4, "mean_absolute_difference_in_changes_between_members_as_percent_of_their_mean_size": 18.4}, "RPBE against r²SCAN": {"on_each_member's_sign": {"agree": 4, "disagree": 0}, "on_each_pair's_order": {"agree": 5, "disagree": 1}, "mean_difference": 5.12, "mean_absolute_difference_as_percent_of_the_mean_size": 21.9, "mean_absolute_difference_in_changes_between_members_as_percent_of_their_mean_size": 53.1}, "r²SCAN with spin–orbit coupling against r²SCAN": {"on_each_member's_sign": {"agree": 4, "disagree": 0}, "on_each_pair's_order": {"agree": 6, "disagree": 0}, "mean_difference": 0.625, "mean_absolute_difference_as_percent_of_the_mean_size": 2.7, "mean_absolute_difference_in_changes_between_members_as_percent_of_their_mean_size": 9.8}}}]}